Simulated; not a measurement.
{"formula": "NaLi2BO3", "space_group": "P2_1/c", "property": "effective masses", "method": {"name": "r²SCAN without spin–orbit coupling or phonons, as the bare bands' conductivity masses, averaged over each edge's carriers at 300 K", "program": "The DFT code and BoltzTraP2 26.3.1", "known_error": "We have no test on bands as narrow as its holes', whose masses depend strongly on the functional, and whose real carriers often hop as small polarons, while in our tests the electrons' masses of 12 semiconductors were 8% off HSE06's."}, "notes": ["A carrier's mass is the harmonic mean over directions.", "The distance to the next band is the least at one k-point, among the states within 0.1 eV of the edge.", "Coordinates of k are in the reciprocal axes of the conventional cell.", "The remaining notes are on the crystal's structure and ground state.", "The gap in r²SCAN is typically 20 to 30% too narrow, by our tests."], "structure": {"cell": {"a": 4.898, "b": 12.005, "c": 9.538, "beta": 105.84}, "sites": [["Na", "4e", 0.028, 0.1961, 0.3222], ["Na", "4e", 0.3495, 0.6213, 0.6132], ["Li", "4e", 0.185, 0.148, 0.058], ["Li", "4e", 0.223, 0.1534, 0.6432], ["Li", "4e", 0.2414, 0.5038, 0.9803], ["Li", "4e", 0.4773, 0.6023, 0.2027], ["B", "4e", 0.0452, 0.0228, 0.7804], ["B", "4e", 0.3612, 0.7111, 0.9232], ["O", "4e", 0.1072, 0.7412, 0.9474], ["O", "4e", 0.1378, 0.5077, 0.1595], ["O", "4e", 0.1753, 0.0352, 0.1916], ["O", "4e", 0.1653, 0.1154, 0.8585], ["O", "4e", 0.4661, 0.7353, 0.3195], ["O", "4e", 0.4758, 0.1261, 0.4962]], "relaxed_in": "r²SCAN", "starting_structure": "a measured one from the Crystallography Open Database"}, "values": {"electron_mass_mₑ": 0.68, "electron_masses_by_direction_mₑ": {"at 23° from [101]": 0.62, "along b": 0.63, "at 13° from [10−1]": 0.83}, "electron_density_of_states_mass_mₑ": 0.67, "effective_density_of_conduction_states_at_300_K_per_cm3": 1.4e+19, "conduction_bottom_at": "Γ", "distance_to_the_next_conduction_band_eV": 0.75, "hole_mass_mₑ": 14, "hole_masses_by_direction_mₑ": {"at 9° from c": 9.5, "along b": 16, "at 9° from the normal to the bc plane": 23}, "hole_density_of_states_mass_mₑ": 17, "effective_density_of_valence_states_at_300_K_per_cm3": 1.8e+21, "valence_top_at": "near k = (0.22, 0, −0.44)", "distance_to_the_next_valence_band_eV": 0.0}, "ground_state": {"method": "r²SCAN", "program": "dft", "energy_above_hull_meV_per_atom": 0, "magnetic_order": "none"}, "notes_on_the_results": {"notes": ["The interpolation failed our checks on a uniform k-mesh of 108 points, so these masses are from one of 270, with any finer points near the band edges."]}, "run_times": {"this_property": ["r²SCAN single point with band energies, 15 runs (56 atoms, 16 k-points): from 8 s (bands at 5 k-points) to 87 s (bands at 585 k-points) on 16 vCPUs (AMD EPYC), summing to 10 min.", "BoltzTraP2, band interpolation and Boltzmann transport (56 atoms, 10 bands, 543 irreducible k-points): 13 s on 4 vCPUs (AMD EPYC).", "BoltzTraP2, band interpolation and Boltzmann transport (56 atoms, 10 bands, 1,473 irreducible k-points): 55 s on 32 vCPUs (AMD EPYC).", "Together these used 3.3 vCPU-hours."]}}